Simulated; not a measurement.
{"formula": "Li2SrSnO4", "space_group": "I-42m", "property": "band gap", "method": {"name": "HSE06, without phonons or spin–orbit coupling, but for the values that name the coupling", "program": "dft", "known_error": "In our tests on crystals other than halides to which it gave 4 to 6 eV, HSE06 missed 14 measured band gaps by 0.4 eV on average, nearly always too narrow, and 28 edges of absorption by as much, either way."}, "notes": ["The change that spin–orbit coupling makes to the gap is from HSE06 made self-consistent with it."], "values": {"band_gap_eV": 4.52, "gap_type": "direct", "valence_top_at": "Γ", "conduction_bottom_at": "Γ", "least_direct_gap_eV": 4.52, "band_gap_with_spin_orbit_eV": 4.5, "least_direct_gap_with_spin_orbit_eV": 4.5}, "structure": {"cell": {"a": 5.419, "c": 6.913}, "sites": [["Li", "4d", 0, 0.5, 0.25], ["Sr", "2a", 0, 0, 0], ["Sn", "2b", 0, 0, 0.5], ["O", "8i", 0.2095, 0.2095, 0.336]], "relaxed_in": "r²SCAN", "starting_structure": "a calculated one, made by putting other elements into a structure from the Materials Project or the Crystallography Open Database and relaxing it with the learned potential PET-OMat"}, "ground_state": {"method": "r²SCAN", "program": "dft", "energy_above_hull_meV_per_atom": 48, "band_gap_eV": 3.5, "band_gap_with_spin_orbit_eV": 3.48, "magnetic_order": "none"}, "run_times": {"this_property": ["HSE06 single point with band energies (8 atoms, 75 k-points, bands at 4 k-points): 7 s on 16 vCPUs (AMD EPYC).", "HSE06 single point (8 atoms, 45 k-points): 5 s on 16 vCPUs (Intel Xeon).", "HSE06+SOC single point (8 atoms, 45 k-points): 36 s on 16 vCPUs (Intel Xeon).", "Together these used 13 vCPU-minutes."]}}